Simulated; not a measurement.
{"formula": "CsCdHSe2", "space_group": "Cmme", "property": "refractive index and optical absorption", "method": {"name": "r²SCAN+rVV10 by independent particles, moved to HSE06's gap, without excitons, local fields, phonons or spin–orbit coupling", "program": "dft", "known_error": "In our tests on 54 crystals with direct gaps over 1.2 eV, it missed the refractive index measured below the gap by 3% on average, while Abbe numbers were about a quarter too high, and absorption near the edge was often only half the measured."}, "notes": ["The onsets share the error of HSE06's gap. In our tests on 150 semiconductors to which it gave 1 to 4 eV, HSE06 missed the measured gap by 0.3 eV on average, and was up to about 1 eV too narrow in ionic ones.", "The remaining notes are on the crystal's structure and ground state.", "The gap in r²SCAN+rVV10 is typically 20 to 30% too narrow, by our tests."], "structure": {"cell": {"a": 6.69, "b": 14.065, "c": 5.688}, "sites": [["Cs", "4g", 0, 0.25, 0.2335], ["Cd", "4a", 0.25, 0, 0], ["H", "4d", 0, 0, 0.5], ["Se", "8m", 0, 0.0931, 0.7171]], "relaxed_in": "r²SCAN+rVV10", "starting_structure": "a calculated one from the Alexandria database"}, "values": {"refractive_index_at_long_wavelengths": 2.29, "electronic_permittivity": 5.22, "refractive_index_at_589_nm": 2.42, "refractive_index_at_589_nm_by_polarisation": {"along a": 2.32, "along b": 2.42, "along c": 2.52}, "birefringence_at_long_wavelengths": 0.176, "birefringence_at_589_nm": 0.201, "abbe_number": 12, "onset_of_direct_absorption_at_1_per_μm_eV": 3.09, "onset_above_band_gap_eV": 0.15, "onset_of_direct_absorption_at_10_per_μm_eV": 3.83, "direct_absorption_at_589_nm_per_μm": 0, "efficiency_of_an_ideal_solar_cell_0.5_μm_thick_by_direct_absorption_percent": 3.6}, "ground_state": {"method": "r²SCAN+rVV10", "program": "dft", "energy_above_hull_meV_per_atom": 57, "magnetic_order": "none"}, "notes_on_the_results": {"notes": ["Every transition is moved up by 0.43 eV, which makes the least direct gap 3.02 eV, as in HSE06. The band gap in HSE06 is 2.95 eV, and without phonons nothing is absorbed between the two.", "The transition across r²SCAN+rVV10's least direct gap, at Γ, is allowed: its Kane energy 2|p|²/m is 2.80 eV, as a mean over polarisations (0.00 along a, 8.4 along b and 0.00 along c). Another strong transition lies only 0.09 eV higher, and isn't counted.", "Some polarisation reaches 1 per μm at 3.04 eV, and at 3.14 eV all of them do, a spread of 0.11 eV. By axis, it is first reached at 3.10 eV along a, 3.04 eV along b and 3.14 eV along c.", "Up to 10 eV, the mean ε₂, smoothed by 0.1 eV, has a peak of 11 at 5.1 eV.", "Sunlight (AM1.5G) offers 2.2 mA/cm² above the band gap of 2.95 eV, of which a film 500 nm thick on a mirror, with no reflection at its front, absorbs 1.5 by direct transitions. With only the radiative loss of a perfect absorber with that gap, a film's efficiency would be 3.6%."]}, "run_times": {"this_property": ["HSE06 single point with band energies (10 atoms, 36 k-points, bands at 5 k-points): 12 s on 16 vCPUs (Intel Xeon).", "r²SCAN+rVV10 single point with independent-particle optics (10 atoms, 80 k-points, 40-point k-mesh for the optics, 111 bands, k·p interpolation between the k-points): 81 s on 4 vCPUs (Intel Xeon).", "r²SCAN+rVV10 single point with independent-particle optics (10 atoms, 80 k-points, 1 k-point for the optics, 22 empty bands): 30 s on 4 vCPUs (Intel Xeon).", "Together these used 11 vCPU-minutes."]}}